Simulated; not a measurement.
{"material": "amorphous SiO₂/largely crystalline HfO₂ with an oxide layer of 75% Ge and 25% Zr", "family": "dipole layers between amorphous silica and largely crystalline hafnia", "design": {"dopant": "Zr", "codopant": "Ge", "share": 75}, "added_cations_1e14_per_cm2": {"Ge": 5.44, "Zr": 1.81}, "method": "Learned potentials made this structure. NEP89 quenched the two films, and PET-MAD relaxed them, and then, with every mass set to 25 u, melted the middle of the stack at 5000 K, held it at 3200 K for 4.5 ps, cooled it to 1400 K in 9 ps and then to 100 K, and relaxed it. r²SCAN at 500 eV (PAW, Γ point, dipole correction) then relaxed it for up to 12 steps, towards 0.12 eV/Å. Atoms tagged 0 stayed where the potentials put them, and those tagged 2 moved as one body. The undoped stacks' and crystalline oxides' values were calculated beforehand in the DFT code, with the same PAW files. A threshold shift is the vacuum step of a blank, which is the same stack with a layer of HfO₂, less this stack's.", "check_against_measurements": "This method missed its check: for six elements, differences between mean shifts were 0.32 V off, where 0.25 was allowed and predicting no change gives 0.44. That supports a large change's direction, and not its size. The other quantities are unchecked. No measured shift was compared for Ge. No measured shift was compared for Zr.", "limits": "There is no silicon channel, gate metal or fixed charge, and the layer was put at the interface by hand. The potentials have no explicit long-range electrostatics. PET-MAD's energies favour large dipoles more than r²SCAN's do, so it probably exaggerates differences between layers. The slab's free faces can set its gap. The melt's height is fixed by an assumed volume for each oxide, which the added thickness mostly repeats.", "note": "This is one small glass. Its step scatters from glass to glass by 0.6 to 1.2 V, depending on the layer, so only the mean of many is a prediction. A state's shares are as the DFT code divides it among the atoms, and another division would give other shares.", "zero_of_the_shifts": "The blank only adds HfO₂ to HfO₂, which should shift nothing, yet its vacuum step lies 0.26 ± 0.05 V from that of the stack with no layer, for an unknown cause. So the zero of these shifts is unsure by about that much, and those from the blank were mostly more negative than the measured ones. This layer's mean shift is negative from the blank and positive from the stack with no layer, so the calculation doesn't show which way it moves a threshold.", "threshold_shift_of_all_cells_V": {"mean": -0.076, "standard_error": 0.07, "cells": 124, "mean_from_the_stack_with_no_layer": 0.179}, "r2SCAN": {"vacuum_step_hafnia_less_silica_eV": -1.935, "slab_gap_eV": 4.252, "highest_filled_state_shares": {"O": 0.96, "Si": 0.0, "Hf": 0.04, "Ge": 0.0, "Zr": 0.0}, "lowest_empty_state_shares": {"O": 0.5, "Si": 0.01, "Hf": 0.31, "Ge": 0.15, "Zr": 0.03}, "threshold_shift_V": 0.553, "largest_force_left_eV_per_angstrom": 0.057, "dopants": {"Ge": {"effective_coordination_number": 4.1, "oxygen_bond_angstrom": 1.762, "share_of_its_oxygens_on_Si": 0.29, "share_of_its_oxygens_on_Hf": 0.38}, "Zr": {"effective_coordination_number": 4.87, "oxygen_bond_angstrom": 2.085, "share_of_its_oxygens_on_Si": 0.0, "share_of_its_oxygens_on_Hf": 0.75}}, "Si_O_Si_bridges": 45, "oxygens_on_one_Si": 6, "O_O_bonds": 0}, "structure_from_the_learned_potentials": {"cell_angstrom": [10.5, 10.5, 29.0], "elements": "O O O O O O O O Si O Si O O O Si O Si O O Si O Si O O Si Si Si O O O Si O O O Si O Si O O O Si O O O O O O O O Si Si Si Si O Si O O O O Si O O Si O Si O Si O O O Si Si Hf O O Hf Hf O O O O Hf O O O O O Hf O Hf O O O O Hf O O Hf O Hf O Hf O O O O O O Hf O O O O Hf Hf Hf O Hf O O Hf O O O Hf O Hf O O O Hf Hf O O Hf O Hf O O O Hf O Hf O O O O Ge O O Ge O Ge O O O O Ge Zr O O O Ge Ge O Zr O O", "tags": "001010101101101100101000000111100101010101101000101000101111001110101011212122221212212111121121211212122211222212112122112122122122112111121211111111111111111111111111", "positions_angstrom": [[5.346, 7.885, 5.433], [6.791, 5.822, 5.833], [8.572, 0.014, 10.055], [0.037, 2.566, 6.649], [3.054, 1.867, 14.807], [3.437, 4.273, 8.068], [8.697, 5.641, 11.989], [1.665, 0.792, 5.68], [3.708, 8.943, 11.217], [6.678, 8.669, 9.414], [1.586, 2.216, 6.443], [7.275, 4.924, 9.901], [10.407, 9.052, 10.927], [2.336, 8.826, 7.179], [7.188, 10.265, 9.278], [1.667, 3.239, 9.876], [7.77, 0.373, 6.281], [4.191, 5.452, 5.809], [6.94, 3.76, 12.279], [1.474, 7.513, 7.655], [5.362, 1.691, 12.231], [8.383, 5.905, 6.103], [7.542, 0.557, 7.877], [5.347, 9.317, 7.629], [9.937, 8.491, 5.893], [5.214, 8.133, 8.744], [2.143, 9.734, 5.818], [0.122, 3.835, 11.899], [4.668, 8.436, 12.385], [4.075, 8.155, 9.834], [9.699, 10.5, 11.182], [5.153, 6.782, 7.828], [8.458, 3.424, 7.968], [2.302, 2.462, 12.274], [2.932, 2.97, 8.882], [3.745, 0.035, 10.992], [5.375, 6.476, 6.231], [7.229, 8.663, 12.344], [8.534, 5.994, 7.728], [2.248, 8.456, 11.606], [9.028, 3.075, 6.47], [9.096, 8.513, 14.065], [9.87, 4.989, 9.703], [8.937, 9.77, 5.982], [1.378, 8.745, 14.85], [9.098, 7.178, 5.356], [3.725, 9.862, 5.377], [1.899, 6.135, 6.876], [6.053, 0.672, 9.957], [8.52, 4.809, 8.838], [6.02, 7.669, 12.781], [2.922, 4.879, 6.637], [5.168, 9.394, 6.0], [10.449, 7.977, 7.347], [8.037, 9.546, 13.433], [0.84, 8.941, 5.114], [6.146, 6.268, 11.982], [0.232, 1.262, 11.069], [8.934, 0.137, 12.634], [1.056, 2.659, 11.269], [6.382, 10.398, 5.567], [2.355, 1.893, 7.829], [1.006, 7.872, 10.778], [4.127, 2.389, 9.824], [5.91, 2.902, 13.182], [8.192, 1.866, 5.773], [4.809, 1.245, 10.768], [2.261, 3.598, 5.845], [1.469, 7.433, 9.273], [8.988, 4.465, 5.618], [10.101, 5.241, 11.295], [7.226, 5.149, 11.526], [3.917, 2.413, 23.461], [8.095, 10.431, 18.236], [2.628, 4.166, 23.831], [5.451, 7.533, 18.631], [1.251, 4.165, 22.361], [0.129, 9.415, 22.065], [7.909, 5.908, 21.871], [7.903, 9.41, 21.87], [4.632, 9.636, 18.96], [3.913, 9.413, 23.462], [9.506, 5.764, 17.856], [5.382, 5.914, 22.064], [5.068, 7.663, 23.882], [2.161, 0.655, 20.11], [2.655, 9.413, 21.879], [5.444, 4.117, 18.405], [1.553, 5.831, 18.195], [0.341, 3.987, 18.579], [9.405, 0.839, 20.57], [7.873, 7.662, 23.823], [6.743, 0.832, 20.191], [8.207, 4.25, 15.691], [1.25, 7.666, 22.363], [1.481, 7.618, 20.162], [2.622, 0.663, 23.833], [2.76, 9.28, 19.664], [2.263, 8.52, 17.712], [3.919, 5.913, 23.459], [2.203, 4.494, 14.502], [6.502, 4.164, 22.356], [4.125, 4.222, 19.976], [10.314, 7.666, 23.886], [5.069, 4.164, 23.884], [2.625, 7.666, 23.835], [6.696, 5.813, 18.223], [9.293, 4.173, 19.916], [9.162, 9.413, 23.454], [2.659, 5.917, 21.878], [0.131, 2.415, 22.065], [5.378, 9.415, 22.066], [4.25, 3.7, 16.676], [9.164, 2.414, 23.455], [6.031, 0.396, 18.228], [3.413, 1.689, 16.675], [5.065, 0.664, 23.886], [2.984, 2.493, 19.834], [7.872, 0.666, 23.819], [10.312, 0.664, 23.883], [0.29, 7.6, 18.405], [7.017, 2.592, 17.666], [7.875, 4.166, 23.832], [9.271, 7.532, 19.719], [6.495, 0.665, 22.354], [7.906, 2.422, 21.871], [8.767, 9.636, 19.952], [0.134, 5.916, 22.07], [10.316, 4.162, 23.885], [0.5, 4.098, 16.495], [1.248, 0.665, 22.361], [9.163, 5.912, 23.457], [1.545, 4.135, 20.256], [0.108, 9.61, 18.974], [6.498, 7.665, 22.353], [6.74, 7.595, 20.146], [2.903, 5.883, 19.777], [9.901, 2.2, 18.391], [3.978, 7.561, 20.054], [2.657, 2.411, 21.879], [8.071, 5.826, 19.695], [5.379, 2.415, 22.066], [8.268, 2.291, 19.791], [6.778, 4.022, 20.108], [2.17, 3.023, 18.06], [6.605, 2.42, 14.575], [1.639, 0.646, 16.938], [10.304, 8.071, 15.153], [5.165, 0.753, 16.516], [6.152, 8.724, 17.085], [9.621, 5.111, 16.151], [6.97, 10.059, 14.58], [7.708, 2.544, 15.942], [4.229, 5.896, 18.137], [3.104, 6.734, 15.808], [8.997, 1.385, 15.927], [5.992, 7.547, 14.413], [2.99, 3.189, 13.699], [2.626, 4.94, 16.387], [4.582, 1.971, 18.721], [4.011, 9.354, 15.316], [9.972, 8.642, 16.775], [2.71, 8.402, 15.953], [5.756, 9.033, 15.388], [4.607, 3.825, 13.45], [10.229, 0.456, 17.307], [10.287, 6.325, 15.12], [0.575, 6.498, 11.517]]}, "structure_after_r2SCAN": {"cell_angstrom": [10.5, 10.5, 29.0], "elements": "O O O O O O O O Si O Si O O O Si O Si O O Si O Si O O Si Si Si O O O Si O O O Si O Si O O O Si O O O O O O O O Si Si Si Si O Si O O O O Si O O Si O Si O Si O O O Si Si Hf O O Hf Hf O O O O Hf O O O O O Hf O Hf O O O O Hf O O Hf O Hf O Hf O O O O O O Hf O O O O Hf Hf Hf O Hf O O Hf O O O Hf O Hf O O O Hf Hf O O Hf O Hf O O O Hf O Hf O O O O Ge O O Ge O Ge O O O O Ge Zr O O O Ge Ge O Zr O O", "tags": "001010101101101100101000000111100101010101101000101000101111001110101011212122221212212111121121211212122211222212112122112122122122112111121211111111111111111111111111", "positions_angstrom": [[5.346, 7.885, 5.433], [6.791, 5.822, 5.833], [8.531, -0.016, 10.073], [0.037, 2.566, 6.649], [3.32, 1.408, 14.599], [3.437, 4.273, 8.068], [8.699, 5.549, 12.014], [1.665, 0.792, 5.68], [3.711, 8.906, 11.2], [6.694, 8.621, 9.392], [1.586, 2.216, 6.443], [7.275, 4.922, 9.899], [10.477, 9.058, 10.814], [2.336, 8.826, 7.179], [7.183, 10.22, 9.247], [1.678, 3.249, 9.875], [7.77, 0.373, 6.281], [4.191, 5.452, 5.809], [7.005, 3.623, 12.203], [1.474, 7.513, 7.655], [5.412, 1.533, 12.143], [8.383, 5.905, 6.103], [7.542, 0.557, 7.877], [5.347, 9.317, 7.629], [9.937, 8.491, 5.893], [5.214, 8.133, 8.744], [2.143, 9.734, 5.818], [0.2, 3.819, 11.915], [4.76, 8.457, 12.312], [4.066, 8.132, 9.814], [9.726, 10.465, 11.128], [5.153, 6.782, 7.828], [8.458, 3.424, 7.968], [2.343, 2.289, 12.195], [2.932, 2.97, 8.882], [3.684, -0.006, 10.944], [5.375, 6.476, 6.231], [7.344, 8.458, 12.346], [8.534, 5.994, 7.728], [2.276, 8.368, 11.622], [9.028, 3.075, 6.47], [9.428, 8.303, 13.839], [9.866, 4.949, 9.716], [8.937, 9.77, 5.982], [1.581, 8.119, 14.692], [9.098, 7.178, 5.356], [3.725, 9.862, 5.377], [1.899, 6.135, 6.876], [5.982, 0.583, 9.848], [8.52, 4.809, 8.838], [6.038, 7.595, 12.777], [2.922, 4.879, 6.637], [5.168, 9.394, 6.0], [10.449, 7.977, 7.347], [8.25, 9.306, 13.382], [0.84, 8.941, 5.114], [6.129, 6.148, 12.045], [0.202, 1.268, 11.008], [9.029, -0.002, 12.607], [1.076, 2.622, 11.246], [6.382, 10.398, 5.567], [2.355, 1.893, 7.829], [1.028, 7.834, 10.761], [4.125, 2.37, 9.813], [6.048, 2.685, 13.098], [8.192, 1.866, 5.773], [4.778, 1.168, 10.693], [2.261, 3.598, 5.845], [1.491, 7.387, 9.266], [8.988, 4.465, 5.618], [10.109, 5.2, 11.306], [7.232, 5.071, 11.53], [4.147, 1.878, 23.292], [8.342, 9.942, 18.142], [2.858, 3.631, 23.662], [5.653, 7.009, 18.45], [1.482, 3.63, 22.192], [0.36, 8.88, 21.895], [8.139, 5.373, 21.701], [8.134, 8.875, 21.701], [4.773, 9.141, 18.809], [4.144, 8.878, 23.292], [9.68, 5.328, 17.692], [5.613, 5.379, 21.894], [5.298, 7.128, 23.713], [2.342, 0.128, 19.96], [2.886, 8.878, 21.709], [5.669, 3.572, 18.23], [1.761, 5.302, 18.053], [0.559, 3.433, 18.388], [9.614, 0.309, 20.451], [8.104, 7.127, 23.653], [6.927, 0.334, 20.044], [8.355, 3.756, 15.631], [1.481, 7.131, 22.194], [1.696, 7.061, 20.019], [2.853, 0.128, 23.663], [2.923, 8.748, 19.507], [2.395, 7.964, 17.6], [4.15, 5.378, 23.29], [2.347, 4.046, 14.5], [6.733, 3.63, 22.187], [4.347, 3.644, 19.794], [10.544, 7.131, 23.717], [5.3, 3.629, 23.714], [2.856, 7.131, 23.665], [6.888, 5.29, 18.06], [9.508, 3.65, 19.706], [9.392, 8.878, 23.284], [2.89, 5.382, 21.708], [0.362, 1.88, 21.896], [5.608, 8.88, 21.897], [4.481, 3.12, 16.532], [9.394, 1.879, 23.285], [6.254, -0.15, 18.159], [3.641, 1.022, 16.435], [5.296, 0.13, 23.716], [3.18, 1.943, 19.628], [8.102, 0.131, 23.65], [10.543, 0.129, 23.714], [0.483, 7.054, 18.257], [7.234, 2.073, 17.543], [8.105, 3.632, 23.662], [9.512, 6.99, 19.629], [6.726, 0.13, 22.184], [8.136, 1.887, 21.701], [9.046, 9.093, 19.817], [0.365, 5.381, 21.901], [10.547, 3.628, 23.716], [0.658, 3.654, 16.349], [1.479, 0.13, 22.192], [9.394, 5.377, 23.287], [1.766, 3.584, 20.076], [0.342, 9.075, 18.823], [6.728, 7.13, 22.184], [6.951, 7.079, 19.958], [3.126, 5.34, 19.623], [10.151, 1.634, 18.262], [4.192, 7.028, 19.868], [2.888, 1.876, 21.71], [8.282, 5.309, 19.517], [5.61, 1.88, 21.896], [8.51, 1.76, 19.626], [7.008, 3.499, 19.948], [2.385, 2.482, 17.847], [6.799, 2.052, 14.398], [1.815, 0.127, 16.741], [10.453, 7.579, 14.963], [5.619, 0.244, 16.264], [6.363, 8.335, 17.033], [9.772, 4.647, 16.001], [7.307, 9.768, 14.618], [7.879, 2.042, 15.789], [4.427, 5.332, 17.974], [3.405, 6.279, 15.716], [9.206, 0.925, 15.792], [5.906, 7.53, 14.4], [3.168, 2.832, 13.613], [2.926, 4.46, 16.324], [4.749, 1.359, 18.478], [4.02, 9.177, 15.57], [10.17, 8.111, 16.614], [2.87, 7.905, 15.858], [5.883, 9.02, 15.427], [4.749, 3.575, 13.477], [10.404, -0.079, 17.123], [10.208, 5.856, 14.851], [0.541, 6.492, 11.517]]}, "run_times": ["melt and quench of 2 cells with the learned potential PET-MAD, 64 runs (168 atoms): 2,061 to 5,232 s each on 4 vCPUs (AMD EPYC, Intel Xeon).", "r²SCAN relaxation, 128 runs (168 atoms): 105 to 713 s each on 16 vCPUs (AMD EPYC, Intel Xeon).", "HSE06 single point, 3 runs (168 atoms): 410 to 518 s each on 16 vCPUs (AMD EPYC)."]}